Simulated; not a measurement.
{"formula": "C17H13NO4", "space_group": "P2_1", "property": "band gap", "method": {"name": "HSE06, without phonons or spin–orbit coupling, but for the values that name the coupling", "program": "dft", "known_error": ""}, "notes": ["HSE06's band edges were sought on its k-mesh, at points where the ground state's bands lie at or near their edges, and where its own levels pointed to a narrower gap. So a place that symmetry doesn't fix is usually taken from those bands, and is only rough.", "Coordinates of k are in the reciprocal axes of the conventional cell."], "structure": {"cell": {"a": 5.729, "b": 7.771, "c": 14.773, "beta": 93.73}, "sites": [["C", "2a", 0.0329, 0, 0.108], ["C", "2a", 0.0358, 0.0113, 0.0147], ["C", "2a", 0.0462, 0.4709, 0.3114], ["C", "2a", 0.0524, 0.9917, 0.3118], ["C", "2a", 0.075, 0.9914, 0.4054], ["C", "2a", 0.2122, 0.0763, 0.1636], ["C", "2a", 0.2163, 0.0962, 0.973], ["C", "2a", 0.2214, 0.0724, 0.2615], ["C", "2a", 0.2465, 0.5667, 0.3571], ["C", "2a", 0.2647, 0.072, 0.4526], ["C", "2a", 0.3961, 0.1702, 0.0256], ["C", "2a", 0.395, 0.1618, 0.1208], ["C", "2a", 0.4153, 0.6588, 0.3212], ["C", "2a", 0.4109, 0.1536, 0.3103], ["C", "2a", 0.4323, 0.1541, 0.4054], ["C", "2a", 0.4246, 0.7409, 0.8248], ["C", "2a", 0.4616, 0.6951, 0.225], ["H", "2a", 0.0533, 0.4252, 0.5564], ["H", "2a", 0.0947, 0.4262, 0.7227], ["H", "2a", 0.1054, 0.4531, 0.0271], ["H", "2a", 0.1082, 0.4313, 0.8625], ["H", "2a", 0.2132, 0.1057, 0.8998], ["H", "2a", 0.1985, 0.547, 0.1862], ["H", "2a", 0.2462, 0.5618, 0.4305], ["H", "2a", 0.277, 0.067, 0.5259], ["H", "2a", 0.2821, 0.8101, 0.8531], ["H", "2a", 0.2843, 0.8032, 0.6971], ["H", "2a", 0.4193, 0.7194, 0.5605], ["H", "2a", 0.4624, 0.7355, 1.0056], ["H", "2a", 0.5409, 0.7243, 0.3674], ["O", "2a", 0.0269, 0.4557, 0.2256], ["O", "2a", 0.0973, 0.9078, 0.6371], ["O", "2a", 0.333, 0.6222, 0.1595], ["O", "2a", 0.3786, 0.2935, 0.7905], ["N", "2a", 0.4205, 0.7362, 0.7361]], "relaxed_in": "r²SCAN+rVV10", "starting_structure": "a measured one from the Crystallography Open Database"}, "values": {"band_gap_eV": 3.54, "gap_type": "indirect", "valence_top_at": "zone-boundary point k = (0.5, 0, 0)", "conduction_bottom_at": "near k = (0, 0.42, 0)", "least_direct_gap_eV": 3.59, "least_direct_gap_at": "near k = (0, 0.25, 0.5)", "band_gap_with_spin_orbit_eV": 3.54}, "ground_state": {"method": "r²SCAN+rVV10", "program": "dft", "energy_above_hull_meV_per_atom": 190, "band_gap_eV": 2.88, "magnetic_order": "none"}, "notes_on_the_results": {"notes": ["Spin–orbit coupling doesn't change the gap in r²SCAN on this structure, and so is taken not to change HSE06's.", "The remaining notes are on the crystal's structure and ground state.", "Its volume ends 5% smaller than in the measured structure from which it began. The calculation leaves out thermal and zero-point expansion."]}, "run_times": {"this_property": ["HSE06 single point with band energies (70 atoms, 16 k-points, bands at 7 k-points): 64 s on 32 vCPUs (Intel Xeon).", "r²SCAN single point, 2 runs (70 atoms): 10 s (16 k-points) and 25 s (60 k-points) on 16 vCPUs (AMD EPYC).", "r²SCAN single point with band energies, 2 runs (70 atoms, 16 k-points): 32 s (bands at 57 k-points) and 62 s (bands at 41 k-points) on 16 vCPUs.", "r²SCAN+SOC single point with band energies (70 atoms, 16 k-points, with a search for the band edges over many further k-points): 2.3 min on 16 vCPUs (AMD EPYC).", "Together these used 1.8 vCPU-hours.", "Of these, the runs added for a study of the band edges with spin–orbit coupling (methods run: r²SCAN, r²SCAN+SOC) used 71 vCPU-minutes.", "A calculation may also rest on runs that weren't added for it."]}}